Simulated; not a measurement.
{"kind": "the pinning of a ferroelectric domain wall by a point defect", "material": "PbTiO₃", "phase": "the tetragonal perovskite (P4mm), whose non-polar parent is cubic", "condition": "a bulk crystal with a and b held at SrTiO₃'s measured lattice constant (doi:10.1007/s002690000103) and c relaxed, as in an epitaxial film", "wall": "180° wall on (100)", "defect": "Fe in place of Ti paired with a vacancy of O, with a charge of +1", "site": "at (0.5, 0.5, 0.5) and (0, 0.5, 0.5) of the non-polar parent's cell", "method": "Plane-wave PAW DFT at 0 K, with no applied field and no zero-point energy, in our DFT code, whose builds are named with the runs below. The main method is r²SCAN+rVV10, on whose forces the structures were relaxed. The periodic cell has 180 sites and two walls, and is 35 Å long. Its vectors are held at the clean cell's, midway through a step. The defect repeats every 7.8 Å along the wall, one to 65 Å², and every energy is for that area. A uniform background balances its charge, with no correction. Its images make a charged sheet, whose field can attract a wall that is more polarisable than a domain. One wall was put at 4 places, 3.9 Å apart. At each, the defect began on its own site, wherever the switching had carried that, and its diffusion wasn't searched. Deep in a domain the defect lies 10.8 Å or more from either wall. Each time DFT relaxed it, the learned potential PET-MAD then relaxed 11 shaken copies, and DFT tried the lowest other forms that it found, and those from the wall's other places, if any. A wall's stated distance leaves out any slide or lean of under a fifth of a step. At its lowest place, the host's moves and any empty site count from a clean cell whose wall lies only about there, which can shift them by 0.1 Å or more. A climbing elastic band joins each place to the next. It began on the clean wall's path, and on another too where PET-MAD found a lower one from other orders of the moving rows. The wall was held flat, so that all the rows of atoms in one plane reverse together, and PET-MAD proposed the band's steps. A wall that moves row by row meets lower barriers. The values in r²SCAN, PBEsol, LDA and HSE06 are single points on the main method's structures, which tend to agree better than separate relaxations would. In one test such points' barriers in the LDA and HSE06 changed by 15 mJ/m² with the cell's length, or about a fifth of a typical 180° wall's. Our DFT code's energies are on a shifted 3×3×1 k-mesh, where the relaxations and the images of the bands had 2×2×1, at a cutoff of 540 eV (510 in HSE06). Its search for lower electronic states was on for each of those points, and the defect's were spin-polarised.", "numerical_checks": "For 55 cases in AlN, GaN and ZnO, a cell of 1.5 or 2 times the area, with longer columns, changed 54 bindings by 0.012 eV on average (7% of their mean size, and 0.15 eV at most, though some under 0.04 eV rose by half or more), and one by 0.22 eV, or 46% (GaN's N vacancy with a charge of +3, which took another form in the wider cell). But the barrier through the defect, less the clean wall's, fell in 46 of the 47 that have one, on average by about 100% of its mean size, and in nine enough to change its sign. For three defects in PbTiO₃, at 2.25 times the area, those two changes were 27% and 87%. For six at HfO₂'s Pbca wall, at twice the area, they were 7% and 104%, and for a charged vacancy the second changed sign. At another of HfO₂'s (010) walls three bindings fell by 8 to 38%, most for a charged vacancy that had held the wall partway through a step. So barriers, and such bindings, hold only for the cell that is named. Other walls of fluorites, and the niobates, hadn't been compared so. In 16 cases VASP's bindings on the same structures differed by 4% on average. Three times as many shaken copies changed none of 15 defects in AlN, HfO₂ and PbTiO₃ by over 1 meV, but shakes can miss a lower form altogether. Only fluorites can have had such starts, and the method says if they did. ", "series": ["The 180° wall on (100), in PbTiO₃, a bulk crystal with a and b held at SrTiO₃'s measured lattice constant (doi:10.1007/s002690000103) and c relaxed, as in an epitaxial film, with a defect at (0.5, 0.5, 0.5) and (0, 0.5, 0.5) of the non-polar parent's cell, in a supercell of 180 sites, changing the defect"], "lab_check": "No measured barrier or binding energy was found, nor any directly measured wall energy, so those are unchecked. The check on walls' widths was missed. In the main method PbTiO₃'s 90° wall has a width 2ξ of 3.5 Å, against 10 to 15 Å imaged at room temperature (65 to 77% less), and its energy of 70 mJ/m² is 40% above an estimate from those images (both as quoted in arXiv:cond-mat/0109257). Its 180° wall on SrTiO₃'s lattice goes from −90% to +90% in 1.4 cells, against 2 to 3 (arXiv:2209.01912). BaTiO₃'s 90° wall couldn't be compared, since its unstrained tetragonal phase is unstable at 0 K. PbTiO₃'s c/a is 1.086 in the main method and 1.167 in plain r²SCAN, against 1.064 at room temperature (2 and 10% more; doi:10.1107/S2052520616005114). Fe paired with an oxygen vacancy pins walls more than Nb does, as the hardening of PZT suggests (PMC5458888).", "frame": "The wall lies in the xy plane, with the domain A above it and B below, and a step moves it upwards, so that B grows. From the non-polar parent, A's cations are shifted against its anions towards +x, and B's towards −x, and at a 90° wall both towards +z as well. A row is a line of atoms along x.", "meanings": "The binding energy is how far the lowest of the wall's places lies below the defect deep in the domain that it prefers. It's about zero or negative for a defect that repels the wall. The highest climb is the largest rise from any place to a later one as the wall passes, where steps beyond those calculated are taken to have the clean barrier.", "binding_energy_eV": {"r²SCAN+rVV10": 0.337, "r²SCAN": 0.345, "PBEsol": 0.303, "LDA": 0.349, "HSE06": 0.398}, "energy_deep_in_B_less_that_deep_in_A_eV": {"r²SCAN+rVV10": 0.001, "r²SCAN": 0.001, "PBEsol": 0.0, "LDA": 0.001, "HSE06": 0.001}, "clean_wall's_barrier_eV": {"r²SCAN+rVV10": 0.335, "r²SCAN": 0.348, "PBEsol": 0.336, "LDA": 0.379, "HSE06": 0.417}, "barrier_of_the_step_through_the_defect_upwards_and_downwards_eV": {"r²SCAN+rVV10": [0.351, 0.095], "r²SCAN": [0.367, 0.103], "PBEsol": [0.347, 0.103], "LDA": [0.404, 0.123], "HSE06": [0.442, 0.139]}, "highest_climb_to_pass_the_defect_upwards_and_downwards_eV": {"r²SCAN+rVV10": [0.672, 0.671], "r²SCAN": [0.694, 0.693], "PBEsol": [0.639, 0.639], "LDA": [0.729, 0.728], "HSE06": [0.816, 0.815]}, "agreement": "The methods agree on the sign of the defect's binding energy to the wall, and span 24% of the largest value. The methods agree on the sign of the barrier of the step through the defect, as the mean of its two directions, less the clean wall's, and span 12% of the largest value. The methods agree on the sign of the highest climb to pass the defect, in the harder direction, less the clean wall's barrier, and span 24% of the largest value.", "as_the_wall_passes": {"states": ["defect deep in A", "wall 4.9 Å below the pair's middle", "top of band 1", "wall 1.0 Å below the pair's middle", "top of band 2", "wall 2.9 Å above the pair's middle", "top of band 3", "wall 6.9 Å above the pair's middle", "defect deep in B"], "energies_eV": {"r²SCAN+rVV10": [0.0, -0.108, 0.14, -0.337, 0.014, -0.081, 0.314, 0.012, 0.001], "r²SCAN": [0.0, -0.11, 0.151, -0.345, 0.022, -0.082, 0.326, 0.012, 0.001], "PBEsol": [0.0, -0.098, 0.16, -0.303, 0.044, -0.059, 0.323, 0.012, 0.0], "LDA": [0.0, -0.114, 0.183, -0.349, 0.054, -0.068, 0.354, 0.012, 0.001], "HSE06": [0.0, -0.125, 0.211, -0.398, 0.044, -0.095, 0.383, 0.011, 0.001]}}, "in_r²SCAN+rVV10": {"clean_wall_energy_mJ_per_m2": 177, "single_domain": {"lattice_Å": {"a": 3.905, "c": 4.133}, "tensile_stress_GPa": {"a": 1.4, "c": 0.0}, "change_of_polarisation_as_the_wall_passes_by_Berry_phases_µC_per_cm2": 180.6}, "deep_in_A": {"Fe in place of Ti": {"distances_to_the_nearest_counter_ions_Å": [1.85, 1.87, 1.98, 1.98, 2.34, 4.14], "Bader_charge": 1.75, "moment_µB": 3.98}, "a vacancy of O": {"distances_of_the_nearest_counter_ions_from_the_empty_site_Å": [2.17, 2.19, 2.68, 2.68, 3.11, 3.11]}, "from_the_first_part_to_the_second_Å": [-0.3, 0.0, -2.15], "furthest_move_of_a_host_atom": "Ti, by 0.25 Å"}, "deep_in_B": {"Fe in place of Ti": {"distances_to_the_nearest_counter_ions_Å": [1.85, 1.87, 1.98, 1.98, 2.34, 4.14], "Bader_charge": 1.75, "moment_µB": 3.98}, "a vacancy of O": {"distances_of_the_nearest_counter_ions_from_the_empty_site_Å": [2.17, 2.19, 2.68, 2.68, 3.11, 3.11]}, "from_the_first_part_to_the_second_Å": [0.3, 0.0, -2.14], "furthest_move_of_a_host_atom": "Ti, by 0.25 Å"}, "at_the_lowest_of_the_wall's_places": {"Fe in place of Ti": {"distances_to_the_nearest_counter_ions_Å": [1.87, 1.9, 1.97, 1.97, 2.24, 4.19], "Bader_charge": 1.77, "moment_µB": 4.0}, "a vacancy of O": {"distances_of_the_nearest_counter_ions_from_the_empty_site_Å": [2.14, 2.17, 2.84, 2.85, 2.93, 2.94]}, "from_the_first_part_to_the_second_Å": [-0.08, -0.07, -2.13], "furthest_move_of_a_host_atom": "O, by 0.34 Å"}}, "from_the_last_filled_level_to_the_first_empty_one_on_the_k-mesh_deep_in_A_deep_in_B_and_at_the_lowest_place_eV": {"r²SCAN+rVV10": [1.65, 1.65, 1.58], "HSE06": [3.0, 3.0, 3.08], "with_the_walls_and_no_defect": {"r²SCAN+rVV10": 2.45, "HSE06": 3.34}}, "structure_in_r²SCAN+rVV10": {"about": "The atoms within 3.9 Å of the first-named part of the defect at the lowest of the wall's places, in Å from it.", "atoms": ["Fe 0.000 0.000 0.000", "O -0.218 0.000 1.857", "O 1.851 0.000 -0.444", "O -0.179 -1.938 -0.285", "O -0.178 1.939 -0.282", "O -2.223 0.001 -0.235", "Pb -1.798 1.974 1.790", "Pb -1.798 -1.974 1.790", "Pb 2.040 1.956 -1.901", "Pb 2.039 -1.959 -1.903", "Pb 2.334 -1.961 1.793", "Pb 2.334 1.961 1.793", "Pb -2.196 1.951 -2.282", "Pb -2.193 -1.956 -2.282", "Ti 0.111 0.001 3.773"]}, "run_times": ["r²SCAN+rVV10 relaxation of the unit cell in our DFT code, with starts or steps proposed by the learned potential PET-MAD, and its Berry phases, 2 runs (5 atoms): 31 to 37 s each on 8 vCPUs (AMD EPYC).", "r²SCAN+rVV10 relaxations and elastic bands of a clean wall in our DFT code, with starts or steps proposed by the learned potential PET-MAD (45 atoms): 1,074 s on 8 vCPUs (AMD EPYC).", "r²SCAN+rVV10 single points in our DFT code, with a search for lower electronic states (45 atoms): 263 s on 8 vCPUs (AMD EPYC).", "r²SCAN+rVV10 relaxations and elastic bands of the clean wall in the defect's cell, in our DFT code, with starts or steps proposed by the learned potential PET-MAD (180 atoms): 1,722 s on 60 vCPUs (Intel Xeon).", "r²SCAN+rVV10 relaxations of the defect with the wall at one place, in our DFT code, with starts or steps proposed by the learned potential PET-MAD, 6 runs (179 atoms): 232 to 444 s each on 32 vCPUs (AMD EPYC).", "r²SCAN+rVV10 relaxations in our DFT code, where the defect's forms at the wall's places differed, from each other's: 4 s on 32 vCPUs (AMD EPYC).", "r²SCAN+rVV10 elastic bands of one step of the wall, in our DFT code, with starts or steps proposed by the learned potential PET-MAD, 3 runs (179 atoms): 909 to 2,327 s each on 32 vCPUs (AMD EPYC).", "r²SCAN+rVV10 single points in our DFT code, with a search for lower electronic states, 2 runs (179 to 180 atoms): 710 to 2,846 s each on 32 vCPUs (AMD EPYC).", "r²SCAN single points in our DFT code, with a search for lower electronic states, 2 runs (179 to 180 atoms): 1,434 to 2,990 s each on 32 vCPUs (AMD EPYC, Intel Xeon).", "PBEsol single points in our DFT code, with a search for lower electronic states, 2 runs (179 to 180 atoms): 201 to 1,841 s each on 32 vCPUs (AMD EPYC).", "LDA single points in our DFT code, with a search for lower electronic states, 2 runs (179 to 180 atoms): 317 to 1,324 s each on 32 vCPUs (AMD EPYC).", "HSE06 single points in our DFT code, with a search for lower electronic states, 2 runs (179 to 180 atoms): 248 to 1,169 s each on one H100."]}